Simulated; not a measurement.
{"formula": "KAgGeF6", "space_group": "P312", "property": "refractive index and optical absorption", "method": {"name": "r²SCAN by independent particles, moved to HSE06's gap, without excitons, local fields, phonons or spin–orbit coupling", "program": "dft", "known_error": "In our tests on 54 crystals with direct gaps over 1.2 eV, it missed the refractive index measured below the gap by 3% on average, while Abbe numbers were about a quarter too high, and absorption near the edge was often only half the measured."}, "notes": ["The onsets rest on HSE06's gap, which is too narrow in such halides, and leave out excitons, which lower a real edge and so take back part of that error. In our tests on five, that gap lay from 1.5 eV under the measured edge of absorption to 0.3 above it.", "The remaining notes are on the crystal's structure and ground state.", "r²SCAN puts Cu's and Ag's filled d levels too high, so such a compound's gap is typically 1 to 2 eV too narrow, and can close."], "caution": "Some of these results are doubtful; see the notes after them.", "values": {"refractive_index_at_long_wavelengths": 1.42, "electronic_permittivity": 2.0, "refractive_index_at_589_nm": 1.42, "refractive_index_at_589_nm_by_polarisation": {"across c": 1.43, "along c": 1.41}, "birefringence_at_long_wavelengths": 0.011, "birefringence_at_589_nm": 0.011, "abbe_number": 84, "onset_of_direct_absorption_at_1_per_μm_eV": 6.41, "onset_above_band_gap_eV": 1.46, "onset_of_direct_absorption_at_10_per_μm_eV": 8.43, "direct_absorption_at_589_nm_per_μm": 0, "efficiency_of_an_ideal_solar_cell_0.5_μm_thick_by_direct_absorption_percent": 0.0}, "structure": {"cell": {"a": 5.827, "c": 5.113}, "sites": [["K", "1a", 0, 0, 0], ["Ag", "1d", "1/3", "2/3", 0.5], ["Ge", "1f", "2/3", "1/3", 0.5], ["F", "6l", 0.4124, 0.079, 0.7024]], "relaxed_in": "r²SCAN", "starting_structure": "a calculated one from the Alexandria database"}, "ground_state": {"method": "r²SCAN", "program": "dft", "energy_above_hull_meV_per_atom": 23, "magnetic_order": "none"}, "notes_on_the_results": {"notes": ["Every transition is moved up by 1.54 eV, which makes the least direct gap 4.97 eV, as in HSE06. The band gap in HSE06 is 4.95 eV, and without phonons nothing is absorbed between the two.", "The transition across r²SCAN's least direct gap, at Γ, is weak: its Kane energy 2|p|²/m is 0.02 eV, as a mean over polarisations (0.03 across c and 0.00 along c). That is summed over the 2 transitions within about 0.03 eV of the lowest. The first transition at that point whose mean Kane energy is 1 eV or more lies 3.02 eV higher.", "Direct absorption that is under 1 per μm, but can still matter in a thick piece, begins at the least direct gap of 4.97 eV.", "Some polarisation reaches 1 per μm at 6.03 eV, and each has done so by 7.24 eV. But they don't all reach it at once until 7.55 eV. By axis, it is first reached at 6.03 eV across c and 7.24 eV along c.", "Up to 12 eV, the mean ε₂, smoothed by 0.1 eV, has peaks of 1.1 at 9.6 eV and 1.3 at 11.3 eV.", "Spin–orbit coupling, which is left out, narrows the least direct gap by 0.12 eV, and may move the onsets by as much."]}, "run_times": {"this_property": ["HSE06 single point (9 atoms, 4×4×4 k-mesh): 10 s on 16 vCPUs (AMD EPYC).", "r²SCAN single point with independent-particle optics (9 atoms, 150 k-points, 73 bands, k·p interpolation between the k-points): 33 s on 4 vCPUs (AMD EPYC).", "r²SCAN single point with independent-particle optics (9 atoms, 150 k-points, 1 k-point for the optics, 16 empty bands): 13 s on 4 vCPUs (AMD EPYC).", "Together these used 5.7 vCPU-minutes."]}}